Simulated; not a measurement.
{"film": "Mo", "face": "Mo(110)", "precursor": "Mo(N(CH3)2)4", "co_reactants": ["AlH3(N(CH3)3)"], "about": "A calculated cycle of thermal atomic layer deposition (ALD), in growth on one face of the film itself, so it says nothing of nucleation on another material. Its values are calculated, and use a measurement only where they say so. The precursor and the process may never have been tried, and volatility wasn't calculated. * marks an adsorbed species, (g) a gas and (s) a solid. Formulas show which atoms are joined, and no multiple bonds.", "caveat": "In rev-vdW-DF2's tests of this slab with Cl, CO and an adatom, a finer k-mesh than the energies' moved an energy of adsorption by up to 0.03 eV (1.5%), a wider cell (where the site was the same) by 0.02 eV (0.8%), and more held layers by 0.02 eV (0.9%), where the percentages are of those energies' mean size.", "series": ["Thermal ALD on Mo(110) with AlH3(N(CH3)3), in which the metal's precursor changes", "Thermal ALD on Mo(110) from Mo(N(CH3)2)4, in which the co-reactant changes", "Thermal ALD from Mo(N(CH3)2)4 and AlH3(N(CH3)3), in which the film or its face changes"], "conditions": "Mo(N(CH3)2)4 at 10 Pa for 2 s, then AlH3(N(CH3)3) at 100 Pa for 10 s, each followed by 5 s in vacuum.", "method": {"slab": "The slab was cut from the crystal at rev-vdW-DF2's lattice (a = 3.149 Å), and is 6.7 Å thick, with its lowest 50% of atoms held.", "dft": "Plane-wave PAW DFT in our DFT code. Each adsorbed fragment and each step was calculated alone on a slab about 11 to 14 Å wide. Learned potentials proposed poses and paths, and rev-vdW-DF2 gave the structures and the adsorbates' harmonic vibrations. r²SCAN+rVV10, optB88-vdW and RPBE are single points on those. optB88-vdW is close kin to rev-vdW-DF2, so their agreement shows little. RPBE has no dispersion, and can leave a molecule unbound on those structures, which acts as a false barrier to its landing, so its kinetics means little for bulky precursors.", "network": "The steps were listed by rule: the loss of each ligand, the scissions of small fragments, chosen transfers of H and of ligands, and the ways to volatile products. A step outside that list may be faster. A metal complex or silane that any of our cycles doses is taken only in the pose in which it lands, even where a step makes it on the face. Some have a form that is lower by 0.2 to about 2 eV, so such a step can be far too slow. A larger ligand breaks down only by the one or two routes that a rough search with the learned potential PET-MAD found easiest, and takes H in one order. That choice matters: for one Ru precursor, adding other cycles' carbon fragments cut the growth 7 to 600 times, and the precursor's own deposition thousands of times. The co-reactant by itself runs on all this cycle's steps, which depend on the precursor's ligands, so its own deposit, and whether growth counts as self-limited, can differ greatly between cycles on one face.", "rates": "Harmonic transition-state theory, on the adsorbates' own modes less a saddle's lowest, with those under 50 cm⁻¹ raised to that, and ideal gases with their full entropy. There's no tunnelling, and equivalent paths count once. Diffusion and a molecule's landing in its adsorbed state are assumed to have no barrier. An atom joins or leaves a solid, with no barrier, as a bare adatom. On a flat face a lone one usually lies well above the solid, so the last ligand may leave more easily at a real step or island. A metal atom can also do so with one of the face's O, as at a kink, and in a further run with one halogen. Either can give etching, which may or may not be real. Where DFT's layers of a compound film's own elements, or of Al or Zn, gather into islands, atoms also pass straight between those and the solids, which can speed etching as well as growth, though a step's values are a lone adatom's. Other atoms first have to leave theirs.", "simulation": "Our own mean-field rate equations, with 15 sites a nm² and nothing fitted to measurements, ran from the clean face for up to 100 cycles. Residues can go on building up for thousands, so even a growth that isn't marked as still changing may later fall, or stop. By-products never return, one with a metal, Si or B but no C or H leaves no faster than its vapour pressure in that functional allows (where it isn't also a reactant, and the calculated solids and 100 Pa of O2 can make it up; RPBE's is often many powers of ten above the others', and can give false etching), and the face keeps its structure. In a cycle, residues stay on top and block the face, and a solid that their chemical potentials favour is only noted. The precursor was also run by itself, on the steps that all its cycles on this face share, and once more with its metal's carbides, nitrides, oxides and phosphides free to grow and one atomic layer of the film within reach. Any carbon of its own can also become graphite, with no barrier, in a third such run, and in no other. In those three its own O, and its N except on a nitride, are crowded as its other fragments are. No other solid has a surface of its own, so the model can miss the growth of an oxide that ends a real window. The cycles ended sooner only where they repeated exactly, or were very slow to integrate. Any others are marked as still changing if their deposit varied by over 5% plus 0.005 atoms a nm² in the last 30, unless they swing. A swing's mean can depend on the time steps. Bare foreign adatoms that are under 1e-20 a site name no solid, unless the face also holds islands of them, or bare carbon chains.", "crowding": "A fragment's binding weakens as in DFT's layers of it, or of one with the same two or more atoms other than H, and steeply beyond the densest, which a small cell can make too sharp for a large ligand. Any other, and NH3, is raised by the layer's spreading pressure times its van der Waals footprint, and if it's volatile by at most its binding. Any attraction in DFT's layers is left out, unless single atoms gather into islands. A gas with a calculated vapour pressure counts as volatile above 1e-4 Pa, a sharp switch that can itself start or stop the growth. Only this cycle's own layers lend their curves, so another cycle on this face may crowd the same fragment differently. A molecule that may lie on top of the layer takes almost no room, so one that evaporates slowly can pile up past a layer. A metal complex's saddle is raised as its reactants are, and any other by the mean of its two sides. There are no hydrogen bonds between unlike species, so NH3 and H2O are hindered too much. In 5678 of our rev-vdW-DF2 calculations of a fragment or a saddle in a layer of another, made after this rule was chosen, the mean rise was 0.52 eV, and 0.80 eV by this rule, whose mean error was 0.50 eV (77% of the rises' mean size). 40% of those layers were of O, CO, Cl or F, and 75% on pure metals. A full layer can jam, since a step's products need their whole size in it, which can give a false lack of growth. Growth can be very sensitive to those sizes: making one residue 7% smaller cut one cycle's a hundredfold, and giving fragments that differ only in H their own sizes, in place of one, moved some onsets by over 200 K, in several functionals alike. The model also assumes that H crowds only H, that bare metal atoms crowd only each other, that a co-reactant's own O, N, halogen, Si, B, Al or Zn species crowd only each other (but for O beside a halide or oxide precursor), and that all the rest crowd each other. In DFT's layers those groups do crowd each other. The assumption stands in for a real layer's defects and for reactions on top of it, so the groups' amounts can add up to more than a real face holds. One further run has a single group. Where a layer was calculated in two cells, and its lone fragment binds more strongly in the wider one than in the narrower, that gain is left out, as is any smaller repulsion. Once off its Al, the alane's amine is crowded with the precursor's residues, on its own layer's curve, but is raised by at most its binding."}, "checks_against_measurements": ["This model missed our pass mark against published processes (70% of each outcome right, and temperatures within 50 K, better than guessing their median and 75% in order). So did an earlier version, whose cases guided its changes. It ran at its own doses, on flat faces, and is fitted to no case, but wasn't built blind to any. Growth counted, self-limited or not, at any temperature that the paper tried, unless one foreign solid stayed favoured. The figures are rev-vdW-DF2's. Its new cases are too few for a pass. Of 6 processes that grew the metal, it grew it in 3, but all of those are just old cases with one more dose. In 6 that grew an oxide or a nitride, it grew no metal, but nothing else either. For 7 precursors, its temperatures of decomposition were a mean 219 K from the published ones (42% of the absolute temperature; +162 K with its sign), or 120 K (23%; +40 K) if their carbon can become graphite, against 85 K for guessing their median. Many of the published ones are only upper bounds, and one is disputed. On the old cases, which are no test of the changes, it grew the metal in 19 of the 24 that did (RPBE in 4, and rev-vdW-DF2 in 2 if every adsorbate crowds every other), and wrongly in 3 of the 11 that didn't. It was off by 78 K (16%; +58 K) in 18 lowest reported temperatures of growth, against 47 K for guessing, and by 267 K (50%; +255 K) in 8 of decomposition, or 126 K (24%; +37 K) with graphite, against 86 K. Temperatures outside 50 to 650 °C count as those ends, and without graphite 9 of the 15 precursors didn't decompose below 650 °C. Most of the processes that grew the metal burn the ligands of Ru, Rh or Ir, and none confirms the model's growth from a chloride, or of a silicide or an aluminide.", "Against the tabulated enthalpies of 26 whole reactions of 12 precursors (halides, carbonyls and RuO₄), for each molecule of precursor, the mean absolute error was 1.57 eV (47% of the mean size) in rev-vdW-DF2, 1.59 (47%) in r²SCAN+rVV10, 1.94 (57%) in optB88-vdW and 1.76 (52%) in RPBE. Every one was too far uphill in every method, so the methods' spread doesn't show this error. VASP repeated three of them in all but RPBE, and was a further 0.05 to 0.36 eV uphill (2% to 13% of the error). In rev-vdW-DF2, 93 differences between them of over 0.3 eV (5.1 on average) were 15% off, and 95% had the right sign. So rev-vdW-DF2 missed our pass mark (0.5 eV and 15%). For 3 that burn two precursors' ligands, the mean absolute error was 5.53 eV (8.9% of the mean size) in rev-vdW-DF2, 4.46 (7.1%) in r²SCAN+rVV10, 5.67 (9.1%) in optB88-vdW and 4.88 (7.8%) in RPBE. So rev-vdW-DF2 missed our pass mark (the same).", "Against 15 barriers of small molecules on Ru, Rh, Ir and NiAl, derived from measurements (three are those of functionals that match molecular beams, one of them RPBE), the mean absolute error was 0.41 eV (46% of the mean size) in rev-vdW-DF2, 0.50 (55%) in r²SCAN+rVV10, 0.35 (39%) in optB88-vdW and 0.16 (18%) in RPBE. On average rev-vdW-DF2 put the 7 from the gas 0.56 eV (77%) too low, the 5 splittings on the surface 0.29 eV (31%) too low and the 3 recombinations 0.28 eV (22%) too high. In rev-vdW-DF2, 29 differences between them of over 0.2 eV (0.87 on average) were 58% off, and 86% had the right sign. So rev-vdW-DF2 missed our pass mark (0.2 eV and 25%, with differences under 50% off and 85% right in sign). RPBE met it. Trends between faces are barely tested. No measured case had a halogen, a precursor or a large ligand, or was on Mo or a silicide.", "Against 9 binding energies of H, O and small molecules on Ru, Rh and Ir, derived from measurements, the mean absolute error was 0.33 eV (29% of the mean size) in rev-vdW-DF2, 0.49 (43%) in r²SCAN+rVV10, 0.33 (29%) in optB88-vdW and 0.29 (25%) in RPBE. In rev-vdW-DF2, all of them were too strong. RPBE's error is mostly that of NH₃ and two alkanes, which it binds too weakly or not at all. In rev-vdW-DF2, 7 differences between them of over 0.2 eV (0.61 on average) were 25% off, and 100% had the right sign. So rev-vdW-DF2 missed our pass mark (0.2 eV and 25%, with differences under 50% off and 85% right in sign). Trends between faces are barely tested. No measured case had a halogen, a precursor or a large ligand, or was on Mo or a compound."], "this_network": {"fragments": 68, "steps": {"with a saddle": 99, "with no saddle on their lowest proposed path": 2, "with an estimated top": 3, "left out for want of a value": 1}, "layers": 14, "left_out": ["AlH2(N(CH3)3)* → AlH2* + N(CH3)3*"]}, "how_steps_are_given": "Each functional's list is the reaction energy and the barrier (electronic, in eV), and log10 of the rate constant per second at 200, 300 and 400 °C. All are for the bare face, and count from reactants that lie apart, so crowding changes them. A rate is the constant times each reactant's coverage, and a landing's is for one site at its dose's pressure. The bonds and the prefactor are rev-vdW-DF2's, and the prefactor goes with the electronic barrier at 300 °C. The lists of fastest steps rank only scissions, chosen transfers and desorption, and not additions or most other reverse steps, which may be faster.", "cycle": {"simulation": "rev-vdW-DF2's at 400 °C", "outcome": "the cycles deposit an excess of the co-reactant's metal, with solid AlN favoured; the co-reactant by itself, from the clean face, goes on depositing its own metal", "route": "A closed route for one unit of film, which doesn't run at any useful rate. It's pieced together from the commonest steps in any of that simulation's cycles, with a preference for taking up a co-reactant and for ordinary by-products.", "net": {"reaction": "Mo(N(CH3)2)4(g) + 8/3 AlH3(N(CH3)3)(g) → Mo(s) + 8/3 AlH2(N(CH3)2)(g) + 8/3 N(CH3)3(g) + HN(CH3)2(g) + 1/2 H2(g) + 1/6 N2(g) + 2/3 CH4(g)", "electronic energy, and free energy at 200, 300 and 400 °C with each gas at 1 bar, in eV": {"rev-vdW-DF2": [-0.65, -3.57, -4.15, -4.72], "r²SCAN+rVV10": [-0.38, -3.29, -3.87, -4.45], "optB88-vdW": [-0.35, -3.26, -3.84, -4.42], "RPBE": [-1.64, -4.56, -5.14, -5.71]}, "agreement": "The functionals agree on the sign at 300 °C, where they differ by up to 1.30 eV, or 31% of its mean size.", "by_other_methods": {"about": "Enthalpy at 298 K, partly from measurement. The gases and the solid's free atoms are in each method, in Gaussians, with rev-vdW-DF2's vibrations. The atoms condense by their elements' measured enthalpies of sublimation (CRC Handbook, 2000), and a compound forms from its elements in rev-vdW-DF2. It has no spin–orbit coupling, whose lowering of a heavy atom would put deposition further downhill. No rate or simulation uses it. Against the tabulated enthalpies of 12 reductions of gaseous halides and oxides by H₂, the mean absolute error was 0.46 eV (20% of the mean size) in ωB97M-V, 0.55 (23%) in ωB97M(2) and 0.35 (15%) in CCSD(T). So ωB97M-V missed our pass mark (0.5 eV and 15%). On the 26 reactions by which the slabs' methods were checked, the mean absolute error was 0.72 eV (21% of the mean size) in ωB97M-V, 0.85 (25%) in ωB97M(2) and 0.32 (9.4%) in CCSD(T). On the 3 that burn ligands, the mean absolute error was 1.68 eV (2.7% of the mean size) in ωB97M-V, 1.68 (2.7%) in ωB97M(2) and 0.32 (2.1%) in CCSD(T) (on the 1 that gave a value). No scored case had Rh or Ir.", "enthalpy_at_25_°C_eV": {"CCSD(T)": -1.26, "ωB97M-V": -1.54, "ωB97M(2)": -1.09}}}, "doses": [{"dose": "Mo(N(CH3)2)4", "sum": "8/3 Al(s) + Mo(N(CH3)2)4(g) → Mo(s) + 8/3 Al(N(CH3)2)* + HN(CH3)2(g) + 1/2 H2(g) + 1/3 C2* + 1/3 N*", "steps": [{"step": "Mo(N(CH3)2)4(g) → Mo(N(CH3)2)4*", "rev-vdW-DF2": [-4.01, 0.0, 3.7, 3.6, 3.6], "r²SCAN+rVV10": [-4.4, 0.0, 3.7, 3.6, 3.6], "optB88-vdW": [-3.98, 0.0, 3.7, 3.6, 3.6], "RPBE": [-0.48, 0.0, -0.5, -1.3, -1.8]}, {"step": "Mo(N(CH3)2)4* → Mo(N(CH3)2)3* + N(CH3)2*", "rev-vdW-DF2": [-1.55, 0.05, 12.4, 12.5, 12.6], "r²SCAN+rVV10": [-1.57, 0.05, 12.4, 12.5, 12.5], "optB88-vdW": [-1.57, 0.04, 12.5, 12.6, 12.6], "RPBE": [-2.1, 0.0, 13.0, 13.1, 13.1], "bonds_at_the_saddle": "Mo–N 2.77 Å", "log10_prefactor": 12.9}, {"step": "Mo(N(CH3)2)3* → Mo(N(CH3)2)2* + N(CH3)2*", "rev-vdW-DF2": [-0.82, 0.54, 7.4, 8.4, 9.0], "r²SCAN+rVV10": [-0.87, 0.54, 7.3, 8.3, 9.0], "optB88-vdW": [-0.78, 0.54, 7.3, 8.3, 9.0], "RPBE": [-0.64, 0.5, 7.8, 8.7, 9.3], "bonds_at_the_saddle": "Mo–N 2.90 Å", "log10_prefactor": 13.1}, {"step": "Mo(N(CH3)2)2* → Mo(CH3NCH2)(N(CH3)2)* + H*", "times": "1/3", "rev-vdW-DF2": [-0.77, 0.82, 5.5, 6.7, 7.5], "r²SCAN+rVV10": [-0.88, 0.84, 5.3, 6.5, 7.4], "optB88-vdW": [-0.64, 0.95, 4.1, 5.6, 6.6], "RPBE": [-0.55, 1.03, 3.3, 4.9, 6.0], "bonds_at_the_saddle": "C–H 1.37 Å", "log10_prefactor": 13.9}, {"step": "Mo(CH3NCH2)(N(CH3)2)* → Mo(N(CH3)2)* + CH3NCH2*", "times": "1/3", "rev-vdW-DF2": [0.54, 0.98, 2.6, 4.5, 5.8], "r²SCAN+rVV10": [0.56, 1.04, 2.1, 4.0, 5.3], "optB88-vdW": [0.53, 0.95, 2.9, 4.7, 6.0], "RPBE": [0.47, 0.94, 3.2, 4.9, 6.1], "bonds_at_the_saddle": "Mo–N 2.92 Å", "log10_prefactor": 13.1}, {"step": "Mo(N(CH3)2)2* → Mo(N(CH3)2)* + N(CH3)2*", "times": "2/3", "rev-vdW-DF2": [0.57, 0.98, 3.0, 4.8, 6.0], "r²SCAN+rVV10": [0.59, 1.0, 2.8, 4.6, 5.9], "optB88-vdW": [0.59, 0.99, 2.9, 4.7, 6.0], "RPBE": [0.6, 1.04, 2.4, 4.3, 5.6], "bonds_at_the_saddle": "Mo–N 2.90 Å", "log10_prefactor": 13.4}, {"step": "CH3NCH2* → CH3NCH* + H*", "times": "1/3", "rev-vdW-DF2": [-0.65, 0.35, 10.7, 11.2, 11.5], "r²SCAN+rVV10": [-0.75, 0.35, 10.7, 11.2, 11.5], "optB88-vdW": [-0.62, 0.38, 10.4, 10.9, 11.3], "RPBE": [-0.59, 0.38, 10.4, 10.9, 11.3], "bonds_at_the_saddle": "C–H 1.55 Å", "log10_prefactor": 14.3}, {"step": "CH3NCH* → CH3N* + CH*", "times": "1/3", "rev-vdW-DF2": [-1.0, 0.79, 5.2, 6.6, 7.6], "r²SCAN+rVV10": [-1.09, 0.85, 4.6, 6.1, 7.2], "optB88-vdW": [-1.04, 0.75, 5.6, 7.0, 7.9], "RPBE": [-1.05, 0.79, 5.2, 6.6, 7.6], "bonds_at_the_saddle": "C–N 1.96 Å", "log10_prefactor": 13.5}, {"step": "CH3N* → CH2N* + H*", "times": "1/3", "rev-vdW-DF2": [-0.17, 0.48, 8.4, 9.0, 9.5], "r²SCAN+rVV10": [-0.22, 0.47, 8.4, 9.0, 9.5], "optB88-vdW": [-0.12, 0.54, 7.6, 8.4, 9.0], "RPBE": [-0.05, 0.58, 7.2, 8.1, 8.7], "bonds_at_the_saddle": "C–H 1.56 Å", "log10_prefactor": 13.2}, {"step": "CH2N* → HCN* + H*", "times": "1/3", "rev-vdW-DF2": [-0.71, 0.38, 10.4, 10.9, 11.2], "r²SCAN+rVV10": [-0.86, 0.31, 11.2, 11.5, 11.8], "optB88-vdW": [-0.62, 0.48, 9.3, 10.0, 10.5], "RPBE": [-0.59, 0.49, 9.3, 9.9, 10.4], "bonds_at_the_saddle": "C–H 1.35 Å", "log10_prefactor": 14.2}, {"step": "HCN* → CH* + N*", "times": "1/3", "rev-vdW-DF2": [-0.62, 1.02, 2.8, 4.7, 6.0], "r²SCAN+rVV10": [-0.73, 1.05, 2.5, 4.4, 5.7], "optB88-vdW": [-0.67, 1.0, 3.1, 4.9, 6.1], "RPBE": [-0.67, 1.0, 3.0, 4.8, 6.1], "bonds_at_the_saddle": "C–N 1.87 Å", "log10_prefactor": 13.6}, {"step": "Al(s) → Al*", "times": "8/3", "reaction_energy_eV": {"rev-vdW-DF2": -0.53, "r²SCAN+rVV10": -0.48, "optB88-vdW": -0.6, "RPBE": -0.36}}, {"step": "Al* + N(CH3)2* → Al(N(CH3)2)*", "times": "8/3", "rev-vdW-DF2": [0.15, 0.7, 5.7, 7.0, 7.9], "r²SCAN+rVV10": [0.15, 0.79, 4.7, 6.2, 7.2], "optB88-vdW": [0.12, 0.68, 5.8, 7.1, 8.0], "RPBE": [0.04, 0.59, 6.8, 8.0, 8.7], "bonds_at_the_saddle": "Al–N 2.75 Å", "log10_prefactor": 13.1}, {"step": "CH* → C* + H*", "times": "2/3", "rev-vdW-DF2": [-0.01, 1.11, 2.3, 4.2, 5.5], "r²SCAN+rVV10": [-0.03, 1.18, 1.5, 3.5, 4.9], "optB88-vdW": [0.04, 1.17, 1.6, 3.6, 5.0], "RPBE": [0.16, 1.24, 0.9, 3.0, 4.5], "bonds_at_the_saddle": "C–H 1.53 Å", "log10_prefactor": 13.9}, {"step": "Mo(N(CH3)2)* + H* → Mo* + HN(CH3)2*", "note": "Its top is the highest of several saddles.", "rev-vdW-DF2": [0.62, 1.25, 0.4, 2.7, 4.4], "r²SCAN+rVV10": [0.67, 1.32, -0.4, 2.1, 3.8], "optB88-vdW": [0.6, 1.29, 0.0, 2.4, 4.1], "RPBE": [0.41, 1.19, 1.0, 3.2, 4.8], "bonds_at_the_saddle": "Mo–N 2.22 Å, N–H 1.40 Å", "log10_prefactor": 13.7}, {"step": "HN(CH3)2* → HN(CH3)2(g)", "rev-vdW-DF2": [1.31, 1.31, 3.7, 6.0, 7.5], "r²SCAN+rVV10": [1.44, 1.44, 2.3, 4.8, 6.5], "optB88-vdW": [1.35, 1.35, 3.3, 5.6, 7.2], "RPBE": [0.48, 0.48, 12.6, 13.1, 13.1], "log10_prefactor": 17.5}, {"step": "2 C* → C2*", "times": "1/3", "rev-vdW-DF2": [-0.13, 1.65, -4.3, -1.3, 0.9], "r²SCAN+rVV10": [-0.1, 1.72, -5.0, -1.9, 0.4], "optB88-vdW": [-0.21, 1.57, -3.5, -0.6, 1.4], "RPBE": [-0.35, 1.39, -1.5, 1.1, 2.8], "bonds_at_the_saddle": "C–C 2.06 Å", "log10_prefactor": 13.2}, {"step": "2 H* → H2*, with no saddle by assumption", "times": "1/2", "note": "Many starts of H2* fell apart as they relaxed on the learned potential PET-MAD, so the simulation lets it split and rejoin with no saddle, beside any path that has one. DFT didn't test that.", "reaction_energy_eV": {"rev-vdW-DF2": 1.01, "r²SCAN+rVV10": 1.13, "optB88-vdW": 0.99, "RPBE": 0.95}}, {"step": "H2* → H2(g)", "times": "1/2", "rev-vdW-DF2": [0.4, 0.4, 10.5, 11.1, 11.6], "r²SCAN+rVV10": [0.49, 0.49, 9.5, 10.3, 10.9], "optB88-vdW": [0.35, 0.35, 11.0, 11.6, 11.9], "RPBE": [0.21, 0.21, 12.6, 12.8, 13.0], "log10_prefactor": 14.7}, {"step": "Mo* → Mo(s)", "reaction_energy_eV": {"rev-vdW-DF2": -1.12, "r²SCAN+rVV10": -1.18, "optB88-vdW": -1.03, "RPBE": -0.99}}]}, {"dose": "AlH3(N(CH3)3)", "sum": "8/3 AlH3(N(CH3)3)(g) + 8/3 Al(N(CH3)2)* + 1/3 C2* + 1/3 N* → 8/3 Al(s) + 8/3 AlH2(N(CH3)2)(g) + 8/3 N(CH3)3(g) + 1/6 N2(g) + 2/3 CH4(g)", "steps": [{"step": "AlH3(N(CH3)3)(g) → AlH3(N(CH3)3)*", "times": "8/3", "rev-vdW-DF2": [-3.54, 0.0, 4.9, 4.9, 4.9], "r²SCAN+rVV10": [-3.95, 0.0, 4.9, 4.9, 4.9], "optB88-vdW": [-3.43, 0.0, 4.9, 4.9, 4.9], "RPBE": [-2.6, 0.0, 4.9, 4.9, 4.9]}, {"step": "AlH3(N(CH3)3)* → AlH2(N(CH3)3)* + H*, with no saddle by assumption", "times": "8/3", "note": "Many starts of AlH3(N(CH3)3)* fell apart as they relaxed on the learned potential PET-MAD, so the simulation lets it split and rejoin with no saddle, beside any path that has one. DFT didn't test that.", "reaction_energy_eV": {"rev-vdW-DF2": -0.13, "r²SCAN+rVV10": -0.16, "optB88-vdW": -0.1, "RPBE": -0.16}}, {"step": "AlH2(N(CH3)3)* → AlH(N(CH3)3)* + H*", "times": "8/3", "note": "Its lowest proposed path had no saddle. Any further barrier is the height of a pose on that path over the lowest one. In DFT further bonds parted beyond its top.", "rev-vdW-DF2": [-0.19, 0.02, 12.8, 12.8, 12.7], "r²SCAN+rVV10": [-0.22, 0.0, 13.0, 13.0, 13.0], "optB88-vdW": [-0.16, 0.06, 12.3, 12.4, 12.4], "RPBE": [-0.2, 0.06, 12.3, 12.4, 12.4], "log10_prefactor": 12.9}, {"step": "AlH(N(CH3)3)* → Al(N(CH3)3)* + H*", "times": "8/3", "rev-vdW-DF2": [-0.2, 0.04, 12.9, 12.9, 12.9], "r²SCAN+rVV10": [-0.23, 0.03, 13.0, 13.0, 13.0], "optB88-vdW": [-0.18, 0.05, 12.7, 12.8, 12.8], "RPBE": [-0.21, 0.05, 12.7, 12.8, 12.8], "bonds_at_the_saddle": "Al–H 1.93 Å", "log10_prefactor": 13.3}, {"step": "Al(N(CH3)3)* → Al* + N(CH3)3*", "times": "8/3", "rev-vdW-DF2": [0.26, 0.94, 3.7, 5.3, 6.5], "r²SCAN+rVV10": [0.34, 1.09, 2.0, 4.0, 5.3], "optB88-vdW": [0.24, 0.91, 4.0, 5.6, 6.7], "RPBE": [0.74, 1.05, 2.5, 4.4, 5.7], "bonds_at_the_saddle": "Al–N 3.19 Å", "log10_prefactor": 13.6}, {"step": "N(CH3)3* → N(CH3)3(g)", "times": "8/3", "rev-vdW-DF2": [1.18, 1.18, 4.9, 6.9, 8.2], "r²SCAN+rVV10": [1.34, 1.34, 3.1, 5.4, 7.0], "optB88-vdW": [1.24, 1.24, 4.2, 6.3, 7.8], "RPBE": [0.13, 0.13, 13.0, 13.1, 13.1], "log10_prefactor": 17.2}, {"step": "Al(N(CH3)2)* + H* → AlH(N(CH3)2)*", "times": "8/3", "rev-vdW-DF2": [0.24, 0.25, 10.3, 10.7, 11.1], "r²SCAN+rVV10": [0.27, 0.29, 9.9, 10.4, 10.8], "optB88-vdW": [0.23, 0.25, 10.3, 10.8, 11.1], "RPBE": [0.25, 0.26, 10.2, 10.7, 11.0], "bonds_at_the_saddle": "Al–H 2.23 Å", "log10_prefactor": 12.9}, {"step": "AlH(N(CH3)2)* + H* → AlH2(N(CH3)2)*", "times": "8/3", "rev-vdW-DF2": [0.21, 0.23, 9.9, 10.3, 10.7], "r²SCAN+rVV10": [0.19, 0.21, 10.1, 10.5, 10.8], "optB88-vdW": [0.18, 0.21, 10.1, 10.5, 10.8], "RPBE": [0.2, 0.22, 10.0, 10.4, 10.7], "bonds_at_the_saddle": "Al–H 1.90 Å", "log10_prefactor": 12.3}, {"step": "AlH2(N(CH3)2)* → AlH2(N(CH3)2)(g)", "times": "8/3", "rev-vdW-DF2": [3.18, 3.18, -15.2, -9.5, -5.4], "r²SCAN+rVV10": [3.58, 3.58, -19.5, -13.0, -8.4], "optB88-vdW": [3.07, 3.07, -14.1, -8.5, -4.6], "RPBE": [1.98, 1.98, -2.5, 1.1, 3.5], "log10_prefactor": 18.5}, {"step": "C2* + H* → CHC*", "times": "1/3", "rev-vdW-DF2": [0.15, 1.15, 1.3, 3.4, 4.9], "r²SCAN+rVV10": [0.21, 1.24, 0.4, 2.6, 4.2], "optB88-vdW": [0.14, 1.19, 0.9, 3.0, 4.6], "RPBE": [0.1, 1.15, 1.3, 3.4, 4.9], "bonds_at_the_saddle": "C–H 1.39 Å", "log10_prefactor": 13.5}, {"step": "CHC* → CH* + C*", "times": "1/3", "rev-vdW-DF2": [0.0, 1.32, -0.3, 2.1, 3.8], "r²SCAN+rVV10": [-0.08, 1.32, -0.3, 2.1, 3.8], "optB88-vdW": [0.02, 1.31, -0.2, 2.2, 3.9], "RPBE": [0.1, 1.3, 0.0, 2.3, 4.0], "bonds_at_the_saddle": "C–C 2.05 Å", "log10_prefactor": 13.7}, {"step": "C* + H* → CH*", "times": "1/3", "rev-vdW-DF2": [0.01, 1.12, 1.5, 3.6, 5.0], "r²SCAN+rVV10": [0.03, 1.21, 0.5, 2.7, 4.3], "optB88-vdW": [-0.04, 1.13, 1.4, 3.5, 4.9], "RPBE": [-0.16, 1.08, 1.9, 3.9, 5.3], "bonds_at_the_saddle": "C–H 1.53 Å", "log10_prefactor": 13.4}, {"step": "CH* + H* → CH2*", "times": "2/3", "rev-vdW-DF2": [0.77, 0.94, 3.1, 4.8, 6.1], "r²SCAN+rVV10": [0.85, 1.01, 2.4, 4.3, 5.6], "optB88-vdW": [0.77, 0.97, 2.8, 4.6, 5.9], "RPBE": [0.75, 0.93, 3.2, 4.9, 6.2], "bonds_at_the_saddle": "C–H 1.51 Å", "log10_prefactor": 13.1}, {"step": "CH2* + H* → CH3*", "times": "2/3", "rev-vdW-DF2": [0.24, 0.89, 3.0, 4.7, 5.9], "r²SCAN+rVV10": [0.32, 1.0, 1.8, 3.7, 5.0], "optB88-vdW": [0.21, 0.9, 2.9, 4.6, 5.8], "RPBE": [0.2, 0.89, 3.0, 4.7, 5.9], "bonds_at_the_saddle": "C–H 1.59 Å", "log10_prefactor": 12.5}, {"step": "CH3* + H* → CH4*", "times": "2/3", "rev-vdW-DF2": [0.81, 1.49, -2.4, 0.4, 2.4], "r²SCAN+rVV10": [0.96, 1.61, -3.6, -0.6, 1.6], "optB88-vdW": [0.68, 1.48, -2.3, 0.5, 2.5], "RPBE": [0.33, 1.39, -1.3, 1.3, 3.2], "bonds_at_the_saddle": "C–H 1.37 Å", "log10_prefactor": 13.6}, {"step": "CH4* → CH4(g)", "times": "2/3", "rev-vdW-DF2": [0.12, 0.12, 11.2, 11.2, 11.2], "r²SCAN+rVV10": [0.16, 0.16, 10.8, 10.9, 10.9], "optB88-vdW": [0.16, 0.16, 10.8, 10.9, 11.0], "RPBE": [-0.08, 0.0, 13.0, 13.0, 12.7], "log10_prefactor": 12.3}, {"step": "2 N* → N2*", "times": "1/6", "rev-vdW-DF2": [1.97, 2.59, -13.7, -8.9, -5.6], "r²SCAN+rVV10": [2.1, 2.78, -15.8, -10.7, -7.0], "optB88-vdW": [2.07, 2.63, -14.1, -9.3, -5.8], "RPBE": [2.01, 2.6, -13.8, -9.0, -5.6], "bonds_at_the_saddle": "N–N 1.82 Å", "log10_prefactor": 13.8}, {"step": "N2* → N2(g)", "times": "1/6", "rev-vdW-DF2": [1.61, 1.61, -0.6, 2.4, 4.4], "r²SCAN+rVV10": [1.8, 1.8, -2.6, 0.7, 3.0], "optB88-vdW": [1.5, 1.5, 0.6, 3.3, 5.2], "RPBE": [0.78, 0.78, 8.3, 9.7, 10.6], "log10_prefactor": 16.5}, {"step": "Al* → Al(s)", "times": "8/3", "reaction_energy_eV": {"rev-vdW-DF2": 0.53, "r²SCAN+rVV10": 0.48, "optB88-vdW": 0.6, "RPBE": 0.36}}]}]}, "competing_reactions": {"fastest_steps_of_each_reactant_and_ligand": {"Mo(N(CH3)2)4*": [{"step": "Mo(N(CH3)2)4* → Mo(N(CH3)2)3* + N(CH3)2*", "values": "as above"}, {"step": "Mo(N(CH3)2)4* → Mo(CH3NCH2)(N(CH3)2)3* + H*", "rev-vdW-DF2": [-1.2, 0.39, 10.0, 10.6, 10.9], "r²SCAN+rVV10": [-1.3, 0.44, 9.6, 10.2, 10.6], "optB88-vdW": [-1.07, 0.45, 9.4, 10.0, 10.5], "RPBE": [-1.12, 0.21, 11.9, 12.1, 12.3], "bonds_at_the_saddle": "C–H 1.51 Å", "log10_prefactor": 14.0}, {"step": "Mo(N(CH3)2)4* + H* → Mo(N(CH3)2)3* + HN(CH3)2*", "rev-vdW-DF2": [-0.8, 1.39, -1.6, 1.0, 2.8], "r²SCAN+rVV10": [-0.75, 1.47, -2.4, 0.3, 2.2], "optB88-vdW": [-0.86, 1.42, -2.0, 0.6, 2.5], "RPBE": [-1.62, 1.33, -1.0, 1.5, 3.2], "bonds_at_the_saddle": "Mo–N 2.28 Å, N–H 1.35 Å", "log10_prefactor": 13.2}, {"step": "Mo(N(CH3)2)4* → Mo(N(CH3)2)4(g)", "rev-vdW-DF2": [4.01, 4.01, -20.4, -13.1, -7.9], "r²SCAN+rVV10": [4.4, 4.4, -24.6, -16.5, -10.9], "optB88-vdW": [3.98, 3.98, -20.1, -12.8, -7.7], "RPBE": [0.48, 0.48, 13.0, 13.1, 13.1], "log10_prefactor": 22.2}], "AlH3(N(CH3)3)*": [{"step": "AlH3(N(CH3)3)* → AlH2(N(CH3)3)* + H*", "rev-vdW-DF2": [-0.13, 0.08, 12.5, 12.6, 12.7], "r²SCAN+rVV10": [-0.16, 0.07, 12.6, 12.7, 12.7], "optB88-vdW": [-0.1, 0.1, 12.3, 12.4, 12.5], "RPBE": [-0.16, 0.08, 12.4, 12.5, 12.6], "bonds_at_the_saddle": "Al–H 1.90 Å", "log10_prefactor": 13.3}, {"step": "AlH3(N(CH3)3)* → AlH3* + N(CH3)3*", "rev-vdW-DF2": [0.57, 1.39, -1.0, 1.4, 3.1], "r²SCAN+rVV10": [0.66, 1.5, -2.2, 0.4, 2.3], "optB88-vdW": [0.53, 1.38, -0.9, 1.5, 3.2], "RPBE": [0.84, 1.48, -2.0, 0.6, 2.4], "bonds_at_the_saddle": "Al–N 3.16 Å", "log10_prefactor": 13.6}, {"step": "AlH3(N(CH3)3)* → AlH3(N(CH3)3)(g)", "rev-vdW-DF2": [3.54, 3.54, -19.6, -13.2, -8.7], "r²SCAN+rVV10": [3.95, 3.95, -24.0, -16.8, -11.8], "optB88-vdW": [3.43, 3.43, -18.3, -12.1, -7.8], "RPBE": [2.6, 2.6, -9.5, -4.9, -1.6], "log10_prefactor": 18.0}], "N(CH3)2*": [{"step": "N(CH3)2* → CH3NCH2* + H*", "rev-vdW-DF2": [-0.8, 0.67, 7.1, 8.1, 8.8], "r²SCAN+rVV10": [-0.91, 0.65, 7.3, 8.3, 8.9], "optB88-vdW": [-0.7, 0.78, 5.9, 7.1, 8.0], "RPBE": [-0.68, 0.76, 6.1, 7.3, 8.1], "bonds_at_the_saddle": "C–H 1.40 Å", "log10_prefactor": 14.0}], "N(CH3)3*": [{"step": "N(CH3)3* → CH3N(CH2)CH3* + H*", "rev-vdW-DF2": [-0.74, 0.59, 7.9, 8.7, 9.3], "r²SCAN+rVV10": [-0.84, 0.62, 7.6, 8.4, 9.1], "optB88-vdW": [-0.63, 0.68, 6.9, 7.9, 8.6], "RPBE": [-0.49, 0.75, 6.2, 7.3, 8.1], "bonds_at_the_saddle": "C–H 1.49 Å", "log10_prefactor": 13.9}, {"step": "N(CH3)3* → N(CH3)3(g)", "values": "as above"}]}, "the_precursor_alone": {"about": "One dose and purge of the precursor on the clean face at 400 °C, in rev-vdW-DF2's simulation.", "gases_given_off_less_taken_up_per_nm2": {"H2(g)": 12, "Mo(N(CH3)2)4(g)": -1.0, "N2(g)": 0.11}, "left_on_each_nm2": {"N*": 3.9, "C2*": 3.8, "C*": 0.65}, "one_of_its_routes": "Mo(N(CH3)2)4(g) → Mo(s) + 12 H2(g) + 4 C2* + 4 N*", "steps": [{"step": "Mo(N(CH3)2)4(g) → Mo(N(CH3)2)4*", "values": "as above"}, {"step": "Mo(N(CH3)2)4* → Mo(N(CH3)2)3* + N(CH3)2*", "values": "as above"}, {"step": "Mo(N(CH3)2)3* → Mo(N(CH3)2)2* + N(CH3)2*", "values": "as above"}, {"step": "Mo(N(CH3)2)2* → Mo(CH3NCH2)(N(CH3)2)* + H*", "values": "as above"}, {"step": "Mo(CH3NCH2)(N(CH3)2)* → Mo(N(CH3)2)* + CH3NCH2*", "values": "as above"}, {"step": "Mo(N(CH3)2)* → Mo* + N(CH3)2*", "rev-vdW-DF2": [-0.13, 0.48, 7.9, 8.7, 9.4], "r²SCAN+rVV10": [-0.15, 0.46, 8.1, 9.0, 9.5], "optB88-vdW": [-0.12, 0.48, 7.9, 8.7, 9.3], "RPBE": [-0.07, 0.55, 7.1, 8.1, 8.8], "bonds_at_the_saddle": "Mo–N 2.54 Å", "log10_prefactor": 13.0}, {"step": "N(CH3)2* → CH3NCH2* + H*", "times": "3", "values": "as above"}, {"step": "CH3NCH2* → CH3NCH* + H*", "times": "4", "values": "as above"}, {"step": "CH3NCH* → CH3N* + CH*", "times": "4", "values": "as above"}, {"step": "CH3N* → CH2N* + H*", "times": "4", "values": "as above"}, {"step": "CH2N* → HCN* + H*", "times": "4", "values": "as above"}, {"step": "HCN* → CN* + H*", "times": "4", "rev-vdW-DF2": [-0.12, 1.12, 2.9, 4.8, 6.1], "r²SCAN+rVV10": [-0.18, 1.14, 2.7, 4.6, 5.9], "optB88-vdW": [-0.11, 1.14, 2.7, 4.6, 5.9], "RPBE": [-0.08, 1.16, 2.5, 4.4, 5.8], "bonds_at_the_saddle": "C–H 1.65 Å", "log10_prefactor": 14.6}, {"step": "CN* → C* + N*", "times": "4", "rev-vdW-DF2": [-0.51, 1.45, -1.8, 0.8, 2.7], "r²SCAN+rVV10": [-0.58, 1.51, -2.5, 0.3, 2.2], "optB88-vdW": [-0.52, 1.43, -1.6, 1.0, 2.8], "RPBE": [-0.43, 1.41, -1.4, 1.2, 3.0], "bonds_at_the_saddle": "C–N 1.88 Å", "log10_prefactor": 13.6}, {"step": "CH* → C* + H*", "times": "4", "values": "as above"}, {"step": "2 C* → C2*", "times": "4", "values": "as above"}, {"step": "2 H* → H2*, with no saddle by assumption", "times": "12", "values": "as above"}, {"step": "H2* → H2(g)", "times": "12", "values": "as above"}, {"step": "Mo* → Mo(s)", "values": "as above"}]}, "by_thermodynamics": {"about": "Each reactant's most favourable overall reaction by itself or with the film, whatever its rate, among the calculated solids and this network's gases, by rev-vdW-DF2's free energy at 300 °C.", "Mo(N(CH3)2)4": {"reaction": "23 Mo(s) + Mo(N(CH3)2)4(g) → 8 Mo2C(s) + 4 Mo2N(s) + 12 H2(g)", "electronic energy, and free energy at 200, 300 and 400 °C with each gas at 1 bar, in eV": {"rev-vdW-DF2": [-6.61, -15.47, -16.73, -18.03], "r²SCAN+rVV10": [-4.98, -13.84, -15.09, -16.4], "optB88-vdW": [-6.14, -14.99, -16.25, -17.55], "RPBE": [-2.38, -11.24, -12.49, -13.79]}, "agreement": "The functionals agree on the sign at 300 °C, where they differ by up to 4.24 eV, or 28% of its mean size."}, "AlH3(N(CH3)3)": {"reaction": "6 Mo(s) + AlH3(N(CH3)3)(g) → 3 Mo2C(s) + AlN(s) + 6 H2(g)", "electronic energy, and free energy at 200, 300 and 400 °C with each gas at 1 bar, in eV": {"rev-vdW-DF2": [-3.46, -7.13, -7.68, -8.24], "r²SCAN+rVV10": [-3.14, -6.81, -7.36, -7.92], "optB88-vdW": [-3.39, -7.07, -7.61, -8.17], "RPBE": [-2.32, -6.0, -6.54, -7.11]}, "agreement": "The functionals agree on the sign at 300 °C, where they differ by up to 1.14 eV, or 16% of its mean size."}}, "decomposition_in_the_gas": {"method": "Single points in Gaussian bases in our DFT code, on PBE0-D3(BJ) structures, for the single steps that a search with the learned potential OrbMol-v2 found likeliest. Saddles have transition-state theory's rates, and bonds that break without one a ceiling, from rejoining at every collision. The rates are for 10 Pa of the vapour in 100 Pa of N2, and are forward ones alone, so less is lost where the products rejoin. Surfaces, chains and routes of several steps aren't counted, and can be far faster. Against 5 measured rates of silanes' and aluminium alkyls' eliminations at high pressure, the rates were off by a mean factor of 18.1 in ωB97M-V, 19.8 in PBE0-D3(BJ) and 86.0 in r²SCAN-D4. As free-energy barriers, in ωB97M-V, 8 differences between them of over 0.2 eV (0.68 on average) were 29% off, and 100% had the right sign. So ωB97M-V missed our pass mark (tenfold, with differences under 50% off and 85% right in sign). No transition metal's rate was checked, nor the slowing at low pressure. These rates aren't in the simulation.", "Mo(N(CH3)2)4": {"fastest_at_400_°C": "Mo(N(CH3)2)4 → Mo(N(CH3)2)3(CH3N) + CH3", "log10 of a ceiling on the calculated channels' forward rate per second at 200, 300 and 400 °C": {"ωB97M-V": [-1.0, 2.5, 5.1], "PBE0-D3(BJ)": [0.7, 4.1, 6.2], "r²SCAN-D4": [4.8, 6.6, 6.8], "ωB97M(2)": [0.7, 4.1, 6.2]}}, "AlH3(N(CH3)3)": {"fastest_at_400_°C": "AlH3(N(CH3)3) → AlH3 + N(CH3)3", "log10 of a ceiling on the calculated channels' forward rate per second at 200, 300 and 400 °C": {"ωB97M-V": [2.3, 4.2, 5.3], "PBE0-D3(BJ)": [2.3, 4.2, 5.3], "r²SCAN-D4": [2.0, 4.1, 5.2], "ωB97M(2)": [2.2, 4.2, 5.3], "CCSD(T)": [2.1, 4.1, 5.3]}}}}, "simulated_growth": {"about": "Simulated every 25 °C. Growth is the metal's atoms a nm² in the last cycle, and counts from 0.15. It's unlimited, as in chemical vapour deposition, if it's over 30 or if a dose of the precursor by itself still deposits over a quarter as much after 200 to 1,900 s of it, on the shared steps, which lack any traps or routes that this cycle's add. That deposit may then still be changing, by tenfold or more. What one reactant deposits otherwise is named at about that share, and etching is a net loss of the metal. Such rates assume an endless supply of gas. Self-limited growth needn't be saturated, since the cycle may clear the residues that stop a reactant by itself. A window is where growth is self-limited, the metal's share of the deposit is within 9 at.% of the film's, the precursor doesn't go on depositing with its residues, and no foreign solid is named. One is named only if it's favoured at the end of every dose (in unlimited growth, of the precursor's), among the elements and the incomplete set of compounds, nearly all binary, that were calculated. The face also has to hold over one atom a nm² of each of its foreign elements, even if only in whole ligands, so a solid may be favoured within a window too. Of several, the one that gains most for each of its atoms is named, though another may be more stable. All four functionals put every checked deposition from a halide, a carbonyl or RuO4 too far uphill, by about half of its enthalpy's mean size, so a lack of growth, or etching, may be false even where they agree.", "doubt": "The precursor's carbon has no sink in the model's main runs, so any that stays shuts the face, and limits the growth by assumption. A lack of deposition by the precursor alone, or a window's upper end, is therefore no sign that it's stable. In the other limit, if its carbon can also become graphite with no barrier, which may be too easy, the precursor alone first goes on depositing at 525 °C in rev-vdW-DF2. Only bare C atoms and chains become graphite, so any other fragments can jam the face, and delay that by over 100 K.", "rev-vdW-DF2": {"outcomes": {"50 to 475 °C": "the cycles deposit an excess of the co-reactant's metal, with solid AlN favoured; the co-reactant by itself, from the clean face, goes on depositing its own metal", "500 to 650 °C": "the cycles deposit an excess of the co-reactant's metal, with solid C favoured; the co-reactant by itself, from the clean face, goes on depositing its own metal"}, "°C": [100, 150, 200, 250, 300, 350, 400], "Mo in a cycle": [0, 0, 0, 0, 0, 0, 0], "Al in a cycle": [240, 3500, 28000, 200000, 1700000, 11000000, 11000000], "Mo from the precursor alone, with no sink for its carbon": [0, 0, 0, 0, 0, 0, 0], "Mo from the precursor alone, if its residues can form solids, and its carbon graphite, with no barrier": [0.0064, 0, 0, 0, 0, 0, 0], "atoms from AlH3(N(CH3)3) alone, in one dose after a long exposure of the clean face": [260, 8800, 86000, 600000, 3700000, 11000000, 11000000], "still_changing_in_the_last_cycle": "150 and 300 to 325 °C", "C left in broken ligands by its first dose": [9.6, 9.5, 8.9, 8.9, 8.8, 8.6, 8.3]}, "r²SCAN+rVV10": {"outcomes": {"50 °C": "no growth of Mo, with solid AlN favoured", "75 °C": "no growth of Mo, with solid AlN favoured; the co-reactant by itself, from the clean face, goes on depositing its own metal", "100 to 575 °C": "the cycles deposit an excess of the co-reactant's metal, with solid AlN favoured; the co-reactant by itself, from the clean face, goes on depositing its own metal", "600 to 650 °C": "the cycles deposit an excess of the co-reactant's metal, with solid C favoured; the co-reactant by itself, from the clean face, goes on depositing its own metal"}, "°C": [100, 150, 200, 250, 300, 350, 400], "Mo in a cycle": [0, 0, 0, 0, 0, 0, 0], "Al in a cycle": [2.7, 100, 940, 7700, 52000, 580000, 5600000], "Mo from the precursor alone, with no sink for its carbon": [0, 0, 0, 0, 0, 0, 0], "Mo from the precursor alone, if its residues can form solids, and its carbon graphite, with no barrier": [0, 0, 0, 0, 0, 0, 0], "atoms from AlH3(N(CH3)3) alone, in one dose after a long exposure of the clean face": [2.7, 120, 2600, 23000, 150000, 910000, 6800000], "still_changing_in_the_last_cycle": "200 and 350 to 400 °C", "C left in broken ligands by its first dose": [8.2, 11, 9.1, 8.9, 8.9, 8.8, 8.7], "at_75_°C_where_the_cycles_give_no_growth": {"left_on_each_nm2": {"Al*": 14, "H*": 14, "CH3NCH*": 5.0, "Al(N(CH3)3)*": 2.8}}}, "optB88-vdW": {"outcomes": {"50 to 650 °C": "the cycles deposit an excess of the co-reactant's metal, with solid AlN favoured; the co-reactant by itself, from the clean face, goes on depositing its own metal"}, "°C": [100, 150, 200, 250, 300, 350, 400], "Mo in a cycle": [0, 0, 0, 0, 0.0059, 0, 0], "Al in a cycle": [440, 6400, 49000, 360000, 3800000, 11000000, 11000000], "Mo from the precursor alone, with no sink for its carbon": [0, 0, 0, 0, 0, 0, 0], "Mo from the precursor alone, if its residues can form solids, and its carbon graphite, with no barrier": [0.027, 0, 0, 0, 0, 0, 0], "atoms from AlH3(N(CH3)3) alone, in one dose after a long exposure of the clean face": [600, 18000, 180000, 1100000, 8100000, 11000000, 11000000], "still_changing_in_the_last_cycle": "150 and 300 °C", "C left in broken ligands by its first dose": [10, 9.2, 8.9, 8.9, 8.8, 8.6, 8.1]}, "RPBE": {"outcomes": {"50 °C": "no growth of Mo, with solid AlN favoured; the co-reactant by itself, from the clean face, goes on depositing its own metal", "75 to 325 °C": "the cycles deposit an excess of the co-reactant's metal, with solid AlN favoured; the co-reactant by itself, from the clean face, goes on depositing its own metal", "350 to 375 °C": "the cycles deposit an excess of the co-reactant's metal, with solid Mo3Al8 favoured; the co-reactant by itself, from the clean face, goes on depositing its own metal", "400 to 475 °C": "the cycles deposit an excess of the co-reactant's metal, with solid AlN favoured; the co-reactant by itself, from the clean face, goes on depositing its own metal", "500 to 650 °C": "the cycles deposit an excess of the co-reactant's metal, with solid Mo3Al8 favoured; the co-reactant by itself, from the clean face, goes on depositing its own metal"}, "°C": [100, 150, 200, 250, 300, 350, 400], "Mo in a cycle": [0, 0, 0, 0, 0, 0, 0], "Al in a cycle": [12, 460, 7300, 65000, 540000, 3800000, 11000000], "Mo from the precursor alone, with no sink for its carbon": [0, 0, 0, 0, 0, 0, 0], "Mo from the precursor alone, if its residues can form solids, and its carbon graphite, with no barrier": [0, 0, 0, 0, 0, 0, 0], "atoms from AlH3(N(CH3)3) alone, in one dose after a long exposure of the clean face": [15, 590, 10000, 80000, 610000, 4000000, 11000000], "C left in broken ligands by its first dose": [2.9, 2.5, 2.5, 2.6, 2.0, 1.5, 1.1], "at_50_°C_where_the_cycles_give_no_growth": {"left_on_each_nm2": {"Al*": 14, "H*": 7.9, "Al(N(CH3)3)*": 3.2, "CH*": 1.7}, "most_limiting_step": "The face is still slowly filling with C and N, of which the doses remove less than they bring."}}, "rev-vdW-DF2, if every adsorbate crowds every other": {"50 to 75 °C": "no growth of Mo, with solid AlN favoured", "100 to 150 °C": "no growth of Mo, with solid C favoured", "175 to 225 °C": "no growth of Mo, with solid AlN favoured", "250 °C": "no growth of Mo, with solid C favoured", "275 to 325 °C": "no growth of Mo, with solid AlN favoured", "350 to 650 °C": "no growth of Mo, with solid C favoured"}}, "one_simulated_cycle": {"about": "Cycle 100 of rev-vdW-DF2's simulation at 400 °C, on each nm². Only the largest amounts are given.", "doses": [{"dose": "Mo(N(CH3)2)4", "gases_given_off_less_taken_up": {"N(CH3)3(g)": 0.022}, "left_after_its_purge": {"Al*": 14, "N*": 6.7, "C2*": 6.6, "C*": 0.91}}, {"dose": "AlH3(N(CH3)3)", "gases_given_off_less_taken_up": {"H2(g)": 16000000, "AlH3(N(CH3)3)(g)": -11000000, "N(CH3)3(g)": 11000000, "CH3NCH2(g)": 0.0058, "C2H4(g)": 0.0053}, "left_after_its_purge": {"Al*": 14, "N*": 6.6, "C2*": 6.6, "C*": 0.91}}]}, "simulated_window_up_to_400_°C": {"rev-vdW-DF2": "none", "r²SCAN+rVV10": "none", "optB88-vdW": "none", "RPBE": "none", "agreement": "No functional has one.", "rev-vdW-DF2, if every adsorbate crowds every other": "none", "rev-vdW-DF2, if the steps whose tops weren't found have no barrier": "none"}}